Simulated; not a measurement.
{"formula": "CaRhIrO6", "space_group": "P-31c", "property": "refractive index and optical absorption", "method": {"name": "r²SCAN by independent particles, moved to HSE06's gap, without excitons, local fields, phonons or spin–orbit coupling", "program": "dft", "known_error": "We have no test on magnets, and in our tests on 54 other crystals with direct gaps over 1.2 eV, it missed the refractive index measured below the gap by 3% on average."}, "notes": ["Spin–orbit coupling, which is left out, may change the gap and this spectrum.", "The onsets share the error of HSE06's gap. In our one test on a magnet of a 4d or 5d metal HSE06's gap was about 2 eV wider than the measured one, and in 44 magnetic insulators of 3d metals it missed by 0.7 eV on average.", "The remaining notes are on the crystal's structure and ground state.", "The magnetic orders were compared without spin–orbit coupling, which is strong on Rh and Ir, and can change which is lowest.", "r²SCAN can choose the wrong magnetic order, or give one to a crystal that really has none."], "caution": "Some of these results are doubtful; see the notes after them.", "values": {"refractive_index_at_long_wavelengths": 3.89, "electronic_permittivity": 15.1, "refractive_index_at_589_nm": 1.62, "refractive_index_at_589_nm_by_polarisation": {"across c": 1.66, "along c": 1.8}, "birefringence_at_long_wavelengths": 2.327, "birefringence_at_589_nm": 0.658, "abbe_number": null, "onset_of_direct_absorption_at_1_per_μm_eV": 0.88, "onset_above_band_gap_eV": 0.03, "onset_of_direct_absorption_at_10_per_μm_eV": 0.89, "direct_absorption_at_589_nm_per_μm": 45, "efficiency_of_an_ideal_solar_cell_0.5_μm_thick_by_direct_absorption_percent": 27.1}, "structure": {"cell": {"a": 5.173, "c": 9.9}, "sites": [["Ca", "2b", 0, 0, 0], ["Rh", "2c", "1/3", "2/3", 0.25], ["Ir", "2d", "2/3", "1/3", 0.25], ["O", "12i", 0.0049, 0.3684, 0.644]], "relaxed_in": "r²SCAN", "starting_structure": "a calculated one from the Alexandria database"}, "ground_state": {"method": "r²SCAN", "program": "dft", "energy_above_hull_meV_per_atom": 38, "magnetic_order": "antiferromagnetic", "kind_of_order_is_decided_in_this_method": false}, "notes_on_the_results": {"notes": ["Every transition is moved up by 0.58 eV, which makes the least direct gap 0.88 eV, as in HSE06. The band gap in HSE06 is 0.85 eV, and without phonons nothing is absorbed between the two.", "The transition across r²SCAN's least direct gap is weak: its Kane energy 2|p|²/m is 0.13 eV, as a mean over polarisations (0.16 across c and 0.06 along c). No transition at that point up to 3.0 eV higher has a mean Kane energy of 1 eV. But absorption is strong just above that gap, so the transition across the least direct gap doesn't describe the edge.", "The polarisations' onsets lie close together: their spread, from where one reaches 1 per μm to where all do, is 0.05 eV.", "Up to 8 eV, the mean ε₂, smoothed by 0.1 eV, has 5 peaks, of which the lowest in energy and the most prominent are 27 at 1.0 eV, 15 at 1.5 eV, 5.1 at 3.9 eV and 6.2 at 6.2 eV.", "Light of 589 nm lies above the direct gap, so the index there is the real part of a complex one, which we haven't tested and which can change fast with the wavelength. The mean index doesn't rise from 656 nm to 486, where it is 1.93 and 1.54, so it has no Abbe number.", "Sunlight (AM1.5G) offers 52.3 mA/cm² above the band gap of 0.85 eV, of which a film 500 nm thick on a mirror, with no reflection at its front, absorbs 52.1. With only the radiative loss of a perfect absorber with that gap, a film's efficiency would be 27.1%. That is as uncertain as the absorption near the edge.", "The shift exceeds the gap that it corrects, so the strength of the absorption near the edge is uncertain. Where that absorption is strong, the index is uncertain too, even at long wavelengths. In a magnet one shift for all transitions is crude, and those within an ion's own shell, which colour many such crystals, are missing. Its magnetic order, with its orbitals, has less symmetry than the given structure, and so adds to any difference between polarisations. Domains, or warmth, would average that part out. If p, d or f levels of Ir form a band edge, spin–orbit coupling mixes them, which can brighten a weak or forbidden transition, though not one that parity forbids.", "The order of its spins splits polarisations that the given structure makes alike, so the spread of the onsets is unsure, and the birefringence may owe something to that order.", "HSE06 can hold up moments and open a false gap in a compound of a 4d or 5d metal that is really a metal, as many ruthenates and molybdates are.", "The remaining notes are on the crystal's structure and ground state.", "The magnetic order is undecided, since the states that were compared may fill their orbitals differently.", "In its magnetic order, a distortion strains the crystal by up to 1.1% and shifts atoms by up to 0.02 Å, which is averaged out in the structure that is given.", "The ground state's band edges weren't searched for again with spin–orbit coupling, so its gap with that may be too wide.", "Without a U, the gap in r²SCAN of a compound with moments on an open d shell can be several times too narrow."]}, "run_times": {"this_property": ["HSE06 single point with band energies, 4 runs (36 atoms, 16 k-points, spin-polarised): from 91 s (bands at 9 k-points) to 2.2 min (bands at 17 k-points) on 16 vCPUs (AMD EPYC), summing to 7.5 min.", "PBEsol+U single point, 8 runs (36 atoms, 6 k-points, spin-polarised): 17 to 30 s each on 4 vCPUs (AMD EPYC), summing to 3.1 min.", "PBEsol+U search for the lowest filling of the orbitals (36 atoms, 6 k-points, spin-polarised, light settings): 2.8 min on 4 vCPUs (AMD EPYC).", "r²SCAN single point with independent-particle optics (36 atoms, 90 k-points, 45-point k-mesh for the optics, 322 bands, k·p interpolation between the k-points, spin-polarised): 2.0 min on 16 vCPUs (AMD EPYC).", "r²SCAN single point with independent-particle optics (36 atoms, 90 k-points, 1 k-point for the optics, 101 empty bands, spin-polarised): 64 s on 16 vCPUs (AMD EPYC).", "Together these used 3.2 vCPU-hours."]}}